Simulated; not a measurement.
{"formula": "C7H5AgN2", "space_group": "P2_1/c", "property": "Bader charges", "method": {"name": "r²SCAN+rVV10, with Bader's analysis of the density", "program": "our DFT code", "known_error": "In our tests on over 100 crystals, our DFT code's and VASP's mean charges of an element differed by 0.01 e in the median, and by about 0.3 e at most, in perchlorates, where our DFT code's match a calculation with all the electrons."}, "notes": ["Sites are numbered by element in the order of the structure's list, and are given only where an element's atoms differ by 0.05 e or more.", "A Bader charge is not an oxidation state: in a salt it's usually smaller, and in an alloy it also counts how the atoms share the space.", "Our own script averages the atoms' charges, and gives any maximum of the density on a bond between two like atoms of a non-metal or metalloid to those atoms.", "The remaining notes are on the crystal's structure and ground state.", "The gap in r²SCAN+rVV10 is typically 20 to 30% too narrow, by our tests."], "values": {"mean_charges_e": {"Ag": 0.54, "C": 0.25, "N": -1.29, "H": 0.06}, "charges_of_unlike_sites_e": {"C1": -0.05, "C2": -0.02, "C3": 0.42, "C4": -0.04, "C5": -0.05, "C6": 0.42, "C7": 1.09, "H1": 0.03, "H2": 0.06, "H3": 0.06, "H4": 0.04, "H5": 0.09}, "mean_basin_volumes_Å3": {"Ag": 25.1, "C": 9.5, "N": 13.1, "H": 6.1}}, "structure": {"cell": {"a": 4.359, "b": 12.323, "c": 11.446, "beta": 105.09}, "sites": [["Ag", "4e", 0.1032, 0.2358, 0.0921], ["C", "4e", 0.0567, 0.014, 0.3374], ["C", "4e", 0.1092, 0.0358, 0.8755], ["C", "4e", 0.1212, 0.6168, 0.6492], ["C", "4e", 0.1375, 0.5297, 0.2804], ["C", "4e", 0.2879, 0.5664, 0.8625], ["C", "4e", 0.3209, 0.6312, 0.7666], ["C", "4e", 0.4415, 0.7507, 0.1475], ["N", "4e", 0.2013, 0.694, 0.575], ["N", "4e", 0.4755, 0.2158, 0.7373], ["H", "4e", 0.0212, 0.0651, 0.4102], ["H", "4e", 0.2606, 0.025, 0.9662], ["H", "4e", 0.3187, 0.5923, 0.2964], ["H", "4e", 0.4415, 0.578, 0.9528], ["H", "4e", 0.4399, 0.1838, 0.3835]], "relaxed_in": "r²SCAN+rVV10", "starting_structure": "a measured one from the Crystallography Open Database"}, "ground_state": {"method": "r²SCAN+rVV10", "program": "our DFT code", "energy_above_hull_meV_per_atom": 209, "magnetic_order": "none"}, "run_times": {"this_property": ["Our DFT code, r²SCAN+rVV10 single point with Bader charges (60 atoms, 81 k-points): 28 s on 16 vCPUs (AMD EPYC)."]}}